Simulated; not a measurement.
{"formula": "Sc4Ga2O", "space_group": "I4/mmm", "property": "optical response and colour of a metal", "method": {"name": "r²SCAN", "program": "dft", "known_error": "In our tests on 21 metals, its reflectance near 633 nm missed the measured one by 4 percentage points in the median, but by 19 to 28 in copper, TiN and AuAl₂, and in an earlier test by 38 in VN."}, "notes": ["The spectrum is that of independent particles, without local fields or spin–orbit coupling. The free electrons' damping isn't calculated, but taken as 0.1 eV. The transitions between bands are smeared by 0.1 eV, and their lifetimes, which would smooth peaks and dips, are left out.", "A reflectance is a flat surface's at normal incidence, and the colour is that of its mirror reflection in daylight. They and ε are means over polarisations. The film is free-standing and has that mean ε, and the sunlight is AM1.5G. The sphere is far smaller than the wavelength, and a value for a range is a mean over photon energy.", "The lowest plasmon is taken as the first energy at which ε₁ rises through zero with an ε₂ under 2, or under 5 if that zero is sharp. The strongest peak of energy loss can lie far higher. Over 8 eV ε₁ often grazes zero, so the plasmon can be many eV wide, and another zero could have counted. Its energy hasn't been tested against measurement."], "structure": {"cell": {"a": 4.204, "c": 14.628}, "sites": [["Sc", "4c", 0, 0.5, 0], ["Sc", "4e", 0, 0, 0.1686], ["Ga", "4e", 0, 0, 0.3624], ["O", "2a", 0, 0, 0]], "relaxed_in": "r²SCAN", "starting_structure": "a calculated one from the Alexandria database"}, "values": {"unscreened_plasma_energy_of_free_electrons_eV": 1.56, "least_unscreened_plasma_energy_over_polarisations_eV": 1.45, "polarisation_of_plasmon_and_onset": "along c", "lowest_plasmon_eV": 13.54, "interband_onset_eV": null, "reflectance_percent": {"450 nm": 46, "550 nm": 48, "633 nm": 49, "650 nm": 49}, "permittivity_at_633_nm": {"ε1": 0.12, "ε2": 15}, "interband_ε2": {"0.5 eV": 16, "0.75 eV": 30, "1 eV": 39, "1.25 eV": 40, "1.5 eV": 25, "2 eV": 15, "3 eV": 11, "5 eV": 8.3}, "colour_CIELAB": {"L*": 75, "a*": 2, "b*": 3, "C*": 4}, "sunlight_absorbed_by_an_opaque_piece_percent": 47, "daylight_through_a_10_nm_film_percent": 32, "width_of_hyperbolic_range_eV": 0.0, "absorption_of_a_small_sphere_in_water_um2_per_um3": {"400 to 700 nm": 19, "700 to 1350 nm": 5.0}, "mean_interband_ε2_from_800_to_2500_nm": 32}, "ground_state": {"method": "r²SCAN", "program": "dft", "energy_above_hull_meV_per_atom": 41, "magnetic_order": "none"}, "notes_on_the_results": {"notes": ["The free electrons' plasma energy is 1.56 eV (1.5 across c and 1.8 along c). The plasmon is given for light polarised along c, where the crystal conducts best. That polarisation's ε₁ first rises through zero at 0.27 eV, but with an ε₂ of 33 that is too damped to count as a plasmon. The lowest zero that is sharp, or has little loss, is the plasmon at 13.54 eV.", "Up to 8 eV, the mean ε₂ of the transitions between bands has a local peak of 42 at 1.1 eV. For light polarised along c, the ε₂ of the transitions between bands is already over 1 at 0.3 eV, the lowest energy that is looked at, so no onset is given. A clear window, in which it stays under 1 just above the plasmon, is looked for only where the plasmon lies under 5 eV.", "At 633 nm, by axis, ε is 1.1 + 14i across c and −1.9 + 19i along c. Depending on the polarisation, it reflects 46% across c and 55% along c, a contrast of 9 points.", "The absorption of a small sphere of it in water has no strong, clear peak between 0.5 and 5 eV, but rises to 55 μm² per μm³ by 5 eV. The sphere's plasmon needs ε₁ near −3.5 and a small ε₂.", "From 3.25 eV to 4.78 eV, ε₁ is negative for one polarisation and positive for another, and that is the widest of several such stretches. But to count as hyperbolic it has to be larger in size than ε₂ in both, and no such range is 0.05 eV wide. Within that stretch it comes nearest at 3.41 eV, where ε is −2.3 + 10i across c and 1.2 + 5.6i along c."]}, "run_times": {"this_property": ["r²SCAN single point with independent-particle optics (7 atoms, 512 k-points, 59 empty bands): 12 min on 4 vCPUs (AMD EPYC)."]}}